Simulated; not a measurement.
{"formula": "PdSbSe4", "space_group": "C2/m", "property": "Mössbauer parameters", "of": {"nucleus": "121Sb"}, "method": {"name": "r²SCAN+rVV10", "program": "dft", "known_error": "In our tests its isomer shifts missed 16 measured ones by 0.5 mm/s on average, and its quadrupole couplings missed 83 measured ones of various elements, three of them Sb's, by 10% in the median."}, "notes": ["The parameters are for atoms at rest. Velocities are for the γ ray of 37.13 keV. The coupling is eQVzz, for the ground level's tabulated quadrupole moment Q of −543 mb (Stone, IAEA, INDC(NDS)-0833, 2021).", "The isomer shift is against InSb, from the density at the nucleus by a straight line that is fitted to the measured shifts of 16 sites. In our tests that line put InSb itself at +0.47 mm/s, and not at zero. How well it ranks similar crystals hasn't been tested.", "Spin–orbit coupling is left out, which can move the gradients at and beside Sb. In our tests it moved some heavy elements' by next to nothing, and Bi's in Bi₂Se₃ by over half."], "structure": {"cell": {"a": 11.895, "b": 3.764, "c": 6.441, "beta": 100.46}, "sites": [["Pd", "2a", 0, 0, 0], ["Sb", "2d", 0, 0.5, 0.5], ["Se", "4i", 0.1333, 0, 0.3523], ["Se", "4i", 0.3761, 0, 0.1004]], "relaxed_in": "r²SCAN+rVV10", "starting_structure": "a calculated one from the Alexandria database"}, "values": {"sites": {"Sb": {"isomer_shift_mm_per_s": -2.68, "quadrupole_coupling_mm_per_s": -1.74, "Vzz_1e21_V_per_m2": 3.98, "asymmetry": 0.78, "Vzz_axis": "along a"}}}, "ground_state": {"method": "r²SCAN+rVV10", "program": "dft", "energy_above_hull_meV_per_atom": 48, "magnetic_order": "none"}, "notes_on_the_results": {"notes": ["By Löwdin's projections, Sb's valence shell holds 1.70 s and 2.56 p electrons, of which the p orbital along the axis of Vzz holds 0.83 electrons, and the two across it 0.86 each on average. These counts move charge from anions to cations, so they compare only between sites with like neighbours, and to about 0.03 electron. In our tests an imbalance of under 0.2 electron followed the gradient poorly. In a few test crystals an s electron was worth about −19 mm/s of shift, and a p electron +1."]}, "run_times": {"this_property": ["r²SCAN+rVV10 single point with electric field gradients, 2 runs (6 atoms): 13 s (1,470 k-points) and 29 s (3,240 k-points) on 16 vCPUs (AMD EPYC).", "r²SCAN+rVV10 single point (6 atoms, 756 k-points): 12 s on 16 vCPUs (AMD EPYC).", "Together these used 14 vCPU-minutes."]}}